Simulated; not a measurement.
{"formula": "RaFe2(P2O7)2", "space_group": "P-1", "property": "altermagnetism and spin splitting", "method": {"name": "r²SCAN+U (U = 2.5 eV on Fe)", "program": "dft", "known_error": "Its classing of a given order agreed with a second analysis for all 137 antiferromagnets in our tests, so it is as sure as the calculated order and structure."}, "notes": ["The values leave out spin–orbit coupling.", "The remaining notes are on the crystal's structure and ground state.", "Nearly all the compounds of Ra from which the hull is built are copies of like elements' compounds, so a missing competing phase is likelier than usual.", "In our tests on oxides, the gap in r²SCAN with a U missed measured ones by 0.5 eV on average, and was about as often too wide as too narrow.", "r²SCAN+U can choose the wrong magnetic order, or give one to a crystal that really has none."], "values": {"is_altermagnet": false, "largest_spin_moment_within_a_sphere_μB": 4.06}, "structure": {"cell": {"a": 6.221, "b": 6.297, "c": 7.961, "alpha": 96.61, "beta": 100.83, "gamma": 105.55}, "sites": [["Ra", "1a", 0, 0, 0], ["Fe", "2i", 0.376, 0.6909, 0.2307], ["P", "2i", 0.1852, 0.4687, 0.8088], ["P", "2i", 0.4842, 0.2453, 0.3355], ["O", "2i", 0.0616, 0.6717, 0.2637], ["O", "2i", 0.219, 0.6408, 0.9698], ["O", "2i", 0.2599, 0.6073, 0.6618], ["O", "2i", 0.3196, 0.3619, 0.2447], ["O", "2i", 0.3317, 0.3111, 0.8397], ["O", "2i", 0.4352, 0.0185, 0.2215], ["O", "2i", 0.4748, 0.2343, 0.5211]], "relaxed_in": "r²SCAN+U (U = 2.5 eV on Fe)", "starting_structure": "a guess, made by putting other elements into another crystal's structure, with its cell estimated from like compounds, by learned potentials and a fit to DFT's volumes"}, "ground_state": {"method": "r²SCAN+U", "program": "dft", "energy_above_hull_meV_per_atom": 0, "magnetic_order": "antiferromagnetic"}, "notes_on_the_results": {"notes": ["In the calculated order, spins are parallel out to 5.14 Å, and opposed in all of the Fe–Fe pairs at 5.16 Å and in all at 5.33 Å. The real crystal's pattern can be another.", "It isn't an altermagnet, since a translation takes one spin's atoms to the other's, which makes the two spins' bands the same at every k-point. None of the orders that were searched is one."]}}